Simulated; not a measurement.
{"formula": "Fe3Al", "space_group": "Fm-3m", "property": "optical response and colour of a metal", "method": {"name": "r²SCAN", "program": "dft", "known_error": "In our tests on 21 metals, its reflectance near 633 nm missed the measured one by 4 percentage points in the median, but by 19 to 28 in copper, TiN and AuAl₂, and in an earlier test by 38 in VN."}, "notes": ["The spectrum is that of independent particles, without local fields or spin–orbit coupling. The free electrons' damping isn't calculated, but taken as 0.1 eV. The transitions between bands are smeared by 0.1 eV, and their lifetimes, which would smooth peaks and dips, are left out.", "A reflectance is a flat surface's at normal incidence, and the colour is that of its mirror reflection in daylight. They and ε are means over polarisations. The film is free-standing and has that mean ε, and the sunlight is AM1.5G. The sphere is far smaller than the wavelength, and a value for a range is a mean over photon energy. The dip is the lowest clear local minimum from 390 to 750 nm, and its place is only rough.", "These are the figures of the magnetic order that is given, and can change much with that order. The plasma energy and colour can be far off if the moments are false.", "The lowest plasmon is taken as the first energy at which ε₁ rises through zero with an ε₂ under 2, or under 5 if that zero is sharp. The strongest peak of energy loss can lie far higher. Over 8 eV ε₁ often grazes zero, so the plasmon can be many eV wide, and another zero could have counted. Its energy hasn't been tested against measurement.", "The remaining notes are on the crystal's structure and ground state.", "r²SCAN can give a metal moments that are too large, or that the real one lacks, and can choose the wrong order."], "structure": {"cell": {"a": 5.785}, "sites": [["Fe", "4a", 0, 0, 0], ["Fe", "8c", 0.25, 0.25, 0.25], ["Al", "4b", 0.5, 0.5, 0.5]], "relaxed_in": "r²SCAN", "starting_structure": "a calculated one from the Materials Project"}, "values": {"unscreened_plasma_energy_of_free_electrons_eV": 6.48, "lowest_plasmon_eV": 16.98, "interband_onset_eV": null, "reflectance_percent": {"450 nm": 50, "550 nm": 60, "633 nm": 56, "650 nm": 57}, "permittivity_at_633_nm": {"ε1": -2.9, "ε2": 20}, "dip_in_reflectance": {"wavelength_nm": 480, "reflectance_percent": 49}, "interband_ε2": {"0.5 eV": 9.7, "0.75 eV": 9.7, "1 eV": 15, "1.25 eV": 17, "1.5 eV": 17, "2 eV": 20, "3 eV": 14, "5 eV": 5.6}, "plasmonic_quality_−ε1/ε2_at_633_nm": 0.14, "colour_CIELAB": {"L*": 80, "a*": -2, "b*": 7, "C*": 7}, "sunlight_absorbed_by_an_opaque_piece_percent": 38, "daylight_through_a_10_nm_film_percent": 25, "absorption_of_a_small_sphere_in_water_um2_per_um3": {"400 to 700 nm": 17, "700 to 1350 nm": 6.6}, "mean_interband_ε2_from_800_to_2500_nm": 14}, "ground_state": {"method": "r²SCAN", "program": "dft", "energy_above_hull_meV_per_atom": null, "magnetic_order": "ferromagnetic"}, "notes_on_the_results": {"notes": ["The DFT code found the electrons' ground state again for the spectrum, with its own PAW datasets, at the structure that an earlier build had relaxed. The spectrum's ε₁ includes, at each photon energy, the part from the empty bands above those that are summed, and from the atoms' cores where their datasets allow that.", "The mean ε₁ first rises through zero at 1.59 eV, but with an ε₂ of 20 that is too damped to count as a plasmon. The lowest zero that is sharp, or has little loss, is the plasmon at 16.98 eV.", "Up to 8 eV, the mean ε₂ of the transitions between bands has local peaks of 22 at 1.8 eV, 6.4 at 6.2 eV and 6.5 at 7.2 eV. It is already over 1 at 0.3 eV, the lowest energy that is looked at, so no onset is given. A clear window, in which it stays under 1 just above the plasmon, is looked for only where the plasmon lies under 5 eV.", "Between 0.5 and 5 eV, a small sphere of it in water absorbs with its most prominent peak at 4.24 eV, where its cross-section for each volume is 75 μm² per μm³ and ε is −2.1 + 5.7i. The sphere's plasmon needs ε₁ near −3.5 and a small ε₂."]}, "run_times": {"this_property": ["r²SCAN single point with independent-particle optics (4 atoms, 16×16×16 k-mesh, 32 empty bands, k·p interpolation between the k-points, spin-polarised): 17 s on 16 vCPUs (Intel Xeon)."]}}